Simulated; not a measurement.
{"material": "Pm-3m PrHg(100) on Fm-3m TiN(100)", "family": "joints between two conductors", "design": {"substrate": "TiN", "film": "PrHg", "fit": 1}, "method": "One abrupt interface between two stoichiometric slabs in vacuum, at 0 K, with the film strained to the substrate. Indices are on the axes of each space group's standard setting. Each crystal was relaxed beforehand in r²SCAN+rVV10 in VASP. The learned potential PET-MAD ranked its faces and endings, and with D3 chose the arrangement, and but for magnetic metals and some other magnets set the film's thinning and inner displacements and each slab's far face, which DFT holds as they are. r²SCAN+rVV10 in our DFT code (PAW, 480 eV, dipole correction) relaxed up to 6 Å on each side of the interface, and the same atoms of each slab alone, for up to three pairs of endings. The values are those of the pair with the highest work of separation less the cost of its two cuts, which is the potential's less what the bare slabs gain in DFT.", "check_against_measurements": {"summary": "The works were compared with published values for 30 pairs. The 6 pairs of solid elements, whose values rest on estimated surface energies, were 0.27 J/m² off (root mean square), but the 24 of a metal on a carbide, nitride or boride, mostly measured as liquid drops and then raised by 28% (the median by which the solid metals' calculated surface energies exceed their liquids' measured surface tensions), were 1.3 J/m² too high on average, and their differences hardly beat predicting none (1.15 against 1.26 J/m²). The work functions of 41 faces, nearly all of elements, were 0.31 eV off, and 0.11 eV too low on average. Works between other compounds, and the distance, are unchecked. About a fifth of the library was added after this comparison: most of its magnets, ordered alloys and semimetals, every crystal of over 24 atoms, and those with Pr, Nd or a noble gas.", "properties": {"work of separation": {"bar": "missed, with an error in a change of 1.18 J/m², against a bar of 0.45 and 1.44 for predicting no change", "least_change_taken_as_resolved": "1.45 J/m²"}, "contact potential": {"bar": "missed, with an error in a change of 0.41 eV, against a bar of 0.30 and 0.82 for predicting no change", "least_change_taken_as_resolved": "0.45 eV"}}}, "warnings": ["The 4f electrons of Pr are held in the core, as for a trivalent atom, by pslibrary's PAW files with an added f projector that was set by agreement with VASP.", "Nothing tests how far the two crystals would react in time, or whether this interface could be grown. Other faces, endings or oxygen contents can give very different values."], "substrate": {"formula": "TiN", "space_group": "Fm-3m", "lattice_lengths_A": [4.233, 4.233, 4.233], "face": "(100)", "cells_in_the_ending": 1, "outer_planes_before_relaxing": "TiN, TiN at 2.1 Å", "on_the_relaxed_bare_face": "each element's outermost atom lies at a depth of 0.0 Å for N and 0.2 Å for Ti", "bare_work_function_eV": 2.81}, "film": {"formula": "PrHg", "space_group": "Pm-3m", "lattice_lengths_A": [3.825, 3.825, 3.825], "face": "(100)", "cells_in_the_ending": 1, "outer_planes_before_relaxing": "Pr, Hg at 1.9 Å", "on_the_relaxed_bare_face": "each element's outermost atom lies at a depth of 0.0 Å for Pr and 1.7 Å for Hg", "note": "The lattice lengths are the unstrained crystal's, and the bare levels the strained film's.", "bare_work_function_eV": 3.2}, "fit": "5 cells of PrHg(100) on 8 of TiN(100), with [02-1] along [001], in 71.7 Å² and 136 atoms; the film is strained by −1.0% and −1.0% in the plane and +1.7% along its normal", "values": {"work_of_separation_J_per_m2": 1.71, "shortest_distance_across_A": 2.53, "contact_potential_eV": 0.4}, "standard_errors": {}, "definitions": {"work_of_separation_J_per_m2": "The energy to part the interface into two relaxed slabs, with the film still strained.", "shortest_distance_across_A": "The shortest distance between an atom of the substrate and one of the film.", "contact_potential_eV": "The film's work function less the substrate's, on the bare faces that join."}, "search": ["the learned potential PET-MAD, with D3's dispersion, relaxed 32 placings of 2 pairs of endings, and has a work of separation of 1.70 J/m² for this one", "TiN ends, before relaxing and in one cell of its face, in TiN, TiN at 2.1 Å", "PrHg ends, before relaxing and in one cell of its face, in Pr, Hg at 1.9 Å", "the potential has no spin, and was given La in place of Pr"], "other_endings": ["in the same DFT with PrHg ending in Hg, Pr at 1.9 Å, which ranks 0.74 J/m² behind: contact potential +1.37 eV and work of separation 1.06 J/m², with a bare work function of 4.17 eV for PrHg and Hg–N nearest across (its joined cell's furthest atom, of Hg, moved 0.26 Å)"], "bonding": "shortest distance across 2.53 Å (Pr–N, the film's atom first); contacts within 1.17 times their covalent radii and 0.7 Å of both atoms' shortest: Pr–N 8.4 per nm² at 2.53–3.18 Å, Pr–Ti 8.4 per nm² at 2.99–3.29 Å", "structure": {"cell_A": [[5.986, 5.986, 0.0], [-5.986, 5.986, 0.0], [0.0, 0.0, 40.32]], "symbols": "Ti N Ti N Ti N Ti N Ti N Ti N Ti N Ti N Ti N Ti N Ti N Ti N Ti N Ti N Ti N Ti N Ti N Ti N Ti N Ti N Ti N Ti N Ti N Ti N Ti N Ti N Ti N Ti N Ti N Ti N Ti N Ti N Ti N Ti N Ti N Ti N Ti N Ti N Ti N Ti N Ti N Ti N Ti N Ti N Ti N Ti N Ti N Ti N Hg Pr Hg Pr Hg Pr Hg Pr Hg Pr Hg Pr Hg Pr Hg Pr Hg Pr Hg Pr Hg Pr Hg Pr Hg Pr Hg Pr Hg Pr Hg Pr Hg Pr Hg Pr Hg Pr Hg Pr", "substrate_atoms": 96, "positions_from_the_learned_potential_A": [[-1.5, 4.49, 6.76], [-2.99, 2.99, 6.58], [2.99, 8.98, 8.76], [-1.5, 4.49, 8.74], [-1.5, 4.49, 10.84], [2.99, 8.98, 10.87], [-2.99, 3.0, 12.99], [-1.5, 4.49, 12.98], [-1.5, 4.5, 15.13], [-3.0, 3.01, 15.09], [-3.04, 3.05, 17.12], [-1.5, 4.49, 17.29], [-1.5, 7.48, 6.76], [-2.99, 5.99, 6.58], [-3.0, 5.98, 8.76], [-1.5, 7.48, 8.74], [-1.5, 7.48, 10.84], [-2.99, 5.98, 10.87], [-2.99, 5.99, 13.0], [-1.49, 7.48, 12.97], [-1.47, 7.47, 15.11], [-2.98, 6.0, 15.1], [-2.98, 6.04, 17.15], [-1.45, 7.52, 17.27], [-4.49, 7.48, 6.76], [-5.98, 5.99, 6.58], [5.98, 5.98, 8.76], [-4.49, 7.48, 8.74], [1.49, 1.5, 10.84], [-0.0, 11.97, 10.87], [-0.0, 0.0, 12.98], [-4.49, 7.48, 12.96], [1.49, 1.5, 15.09], [5.97, 6.0, 15.05], [5.91, 6.01, 17.01], [1.47, 1.5, 17.35], [1.5, 4.49, 6.76], [0.0, 2.99, 6.58], [-0.0, 2.99, 8.76], [1.5, 4.49, 8.74], [1.49, 4.49, 10.84], [-0.0, 2.99, 10.87], [-0.0, 2.99, 12.99], [1.49, 4.49, 12.96], [1.48, 4.47, 15.1], [-0.02, 2.99, 15.1], [-0.05, 2.93, 17.12], [1.53, 4.43, 17.26], [1.5, 7.48, 6.76], [0.0, 5.99, 6.58], [-0.0, 5.98, 8.76], [1.5, 7.48, 8.74], [1.49, 7.48, 10.84], [-0.0, 5.98, 10.87], [0.0, 5.98, 13.0], [1.5, 7.48, 12.97], [1.5, 7.48, 15.11], [0.01, 5.98, 15.12], [0.08, 5.96, 17.18], [1.53, 7.48, 17.34], [1.5, 10.47, 6.76], [0.0, 8.98, 6.58], [-0.0, 8.98, 8.76], [1.5, 10.47, 8.74], [1.49, 10.47, 10.84], [-0.0, 8.98, 10.87], [0.0, 8.98, 12.98], [-4.49, 4.49, 12.96], [-4.48, 4.52, 15.09], [0.02, 8.98, 15.06], [0.03, 9.03, 17.05], [-4.52, 4.56, 17.25], [-1.5, 10.47, 6.76], [-2.99, 8.98, 6.58], [2.99, 2.99, 8.76], [-1.5, 10.47, 8.74], [4.49, 4.49, 10.84], [-2.99, 8.98, 10.87], [-3.0, 8.97, 12.98], [-1.5, 10.47, 12.94], [-1.5, 10.46, 15.02], [-2.98, 8.96, 15.06], [-2.95, 8.97, 17.05], [-1.48, 10.47, 17.22], [4.49, 7.48, 6.76], [2.99, 5.99, 6.58], [2.99, 5.98, 8.76], [4.49, 7.48, 8.74], [4.49, 7.48, 10.84], [2.99, 5.98, 10.87], [2.99, 5.99, 12.98], [4.49, 7.48, 12.96], [4.45, 7.5, 15.08], [2.98, 5.97, 15.05], [3.01, 5.91, 17.03], [4.43, 7.46, 17.27], [-0.6, 2.11, 33.74], [-1.8, 4.51, 31.89], [-0.6, 2.13, 29.89], [-1.8, 4.52, 27.85], [-0.61, 2.12, 25.91], [-1.81, 4.5, 23.81], [-0.35, 1.87, 21.7], [-1.53, 4.46, 19.87], [-3.0, 6.9, 33.74], [1.79, 3.31, 31.89], [-2.99, 6.92, 29.89], [1.79, 3.32, 27.85], [-3.0, 6.91, 25.91], [1.77, 3.39, 23.84], [-3.16, 6.95, 21.96], [1.69, 3.66, 19.78], [4.19, 4.51, 33.74], [2.99, 6.91, 31.89], [4.19, 4.52, 29.89], [2.98, 6.91, 27.85], [4.18, 4.52, 25.91], [3.1, 6.89, 23.89], [4.33, 4.64, 21.61], [3.1, 7.26, 19.75], [1.79, 9.3, 33.74], [-5.39, 5.71, 31.89], [1.79, 9.31, 29.89], [-5.4, 5.72, 27.85], [1.79, 9.31, 25.91], [-5.41, 5.65, 23.93], [1.71, 9.13, 21.96], [-4.87, 5.3, 19.75], [0.59, 5.71, 33.74], [-0.6, 8.1, 31.89], [0.6, 5.72, 29.89], [-0.61, 8.11, 27.85], [0.59, 5.72, 25.91], [-0.69, 8.14, 23.89], [0.72, 5.94, 21.87], [-1.05, 7.83, 19.79]], "relaxed_positions_A": [[-1.5, 4.49, 6.76], [-2.99, 2.99, 6.58], [2.99, 8.98, 8.76], [-1.5, 4.49, 8.74], [-1.5, 4.49, 10.84], [2.99, 8.98, 10.87], [-3.01, 2.97, 12.99], [-1.49, 4.5, 12.96], [-1.49, 4.51, 15.1], [-3.0, 3.0, 15.1], [-3.03, 3.03, 17.11], [-1.5, 4.49, 17.31], [-1.5, 7.48, 6.76], [-2.99, 5.99, 6.58], [-3.0, 5.98, 8.76], [-1.5, 7.48, 8.74], [-1.5, 7.48, 10.84], [-2.99, 5.98, 10.87], [-3.02, 6.01, 13.0], [-1.49, 7.47, 12.96], [-1.47, 7.45, 15.09], [-2.99, 5.99, 15.11], [-3.03, 6.05, 17.14], [-1.47, 7.5, 17.31], [-4.49, 7.48, 6.76], [-5.98, 5.99, 6.58], [5.98, 5.98, 8.76], [-4.49, 7.48, 8.74], [1.49, 1.5, 10.84], [-0.0, 11.97, 10.87], [-0.01, 0.01, 12.97], [-4.49, 7.48, 12.94], [1.52, 1.52, 15.04], [5.97, 5.99, 15.04], [5.92, 6.01, 16.98], [1.47, 1.49, 17.3], [1.5, 4.49, 6.76], [0.0, 2.99, 6.58], [-0.0, 2.99, 8.76], [1.5, 4.49, 8.74], [1.49, 4.49, 10.84], [-0.0, 2.99, 10.87], [0.01, 2.95, 13.0], [1.49, 4.49, 12.96], [1.46, 4.47, 15.09], [-0.01, 2.99, 15.11], [-0.04, 2.89, 17.12], [1.52, 4.44, 17.3], [1.5, 7.48, 6.76], [0.0, 5.99, 6.58], [-0.0, 5.98, 8.76], [1.5, 7.48, 8.74], [1.49, 7.48, 10.84], [-0.0, 5.98, 10.87], [0.02, 6.0, 13.01], [1.5, 7.47, 12.96], [1.49, 7.48, 15.09], [0.01, 5.97, 15.14], [0.07, 5.97, 17.18], [1.54, 7.47, 17.3], [1.5, 10.47, 6.76], [0.0, 8.98, 6.58], [-0.0, 8.98, 8.76], [1.5, 10.47, 8.74], [1.49, 10.47, 10.84], [-0.0, 8.98, 10.87], [-0.0, 8.98, 12.99], [-4.49, 4.49, 12.95], [-4.44, 4.49, 15.07], [0.01, 8.98, 15.1], [0.04, 9.03, 17.09], [-4.52, 4.54, 17.25], [-1.5, 10.47, 6.76], [-2.99, 8.98, 6.58], [2.99, 2.99, 8.76], [-1.5, 10.47, 8.74], [4.49, 4.49, 10.84], [-2.99, 8.98, 10.87], [-2.99, 8.97, 12.99], [-1.5, 10.47, 12.92], [-1.5, 10.42, 15.01], [-2.98, 8.97, 15.08], [-2.96, 8.98, 17.07], [-1.47, 10.47, 17.2], [4.49, 7.48, 6.76], [2.99, 5.99, 6.58], [2.99, 5.98, 8.76], [4.49, 7.48, 8.74], [4.49, 7.48, 10.84], [2.99, 5.98, 10.87], [3.01, 5.99, 12.99], [4.49, 7.49, 12.93], [4.44, 7.53, 15.03], [3.0, 5.97, 15.07], [3.07, 5.9, 17.05], [4.45, 7.46, 17.25], [-0.83, 2.15, 33.37], [-2.03, 4.54, 31.52], [-0.83, 2.16, 29.52], [-2.03, 4.55, 27.48], [-0.83, 2.16, 25.54], [-2.01, 4.51, 23.61], [-0.63, 1.82, 21.43], [-1.64, 4.42, 19.84], [-3.22, 6.94, 33.37], [1.56, 3.35, 31.52], [-3.22, 6.95, 29.52], [1.56, 3.36, 27.48], [-3.23, 6.95, 25.54], [1.52, 3.39, 23.57], [-3.39, 6.93, 21.84], [1.66, 3.77, 19.8], [3.96, 4.54, 33.37], [2.76, 6.94, 31.52], [3.96, 4.55, 29.52], [2.76, 6.95, 27.48], [3.95, 4.55, 25.54], [2.88, 6.89, 23.63], [4.18, 4.79, 21.41], [2.48, 7.34, 19.73], [1.56, 9.33, 33.37], [-5.62, 5.74, 31.52], [1.57, 9.34, 29.52], [-5.62, 5.75, 27.48], [1.56, 9.34, 25.54], [-5.64, 5.76, 23.74], [1.5, 9.27, 21.99], [-5.09, 5.26, 19.71], [0.37, 5.74, 33.37], [-0.83, 8.14, 31.52], [0.37, 5.75, 29.52], [-0.83, 8.14, 27.48], [0.36, 5.75, 25.54], [-0.94, 8.2, 23.65], [0.42, 5.93, 21.87], [-1.3, 7.9, 19.81]], "largest_force_eV_per_A": 0.047}, "run_times": ["structure search with the learned potential PET-MAD and D3 (136 atoms): 163 s on 16 vCPUs (AMD EPYC).", "r²SCAN+rVV10 relaxation of a slab in our DFT code, 2 runs (96 to 136 atoms): 101 to 522 s each on 16 vCPUs (AMD EPYC, Intel Xeon).", "r²SCAN+rVV10 single point of a slab in our DFT code, 2 runs (96 to 136 atoms): 94 to 361 s each on 16 vCPUs (AMD EPYC, Intel Xeon).", "r²SCAN+rVV10 relaxation of a slab in our DFT code, 3 runs (40 to 136 atoms): 345 to 2,545 s each on 16 vCPUs (AMD EPYC, Intel Xeon).", "r²SCAN+rVV10 single point of a slab in our DFT code, 3 runs (40 to 136 atoms): 284 to 1,789 s each on 16 vCPUs (AMD EPYC)."]}